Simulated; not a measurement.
{"formula": "V2O3", "space_group": "C2/c", "property": "a calculation that gave no result", "of": {"calculation": "a swap", "settings": {"elements": "electronegative"}}, "method": {"name": "a swap, for the crystal as relaxed in r²SCAN+U (U = 1 eV on V)", "program": "dft"}, "notes": ["The remaining notes are on the crystal's structure and ground state.", "In our tests on oxides, the gap in r²SCAN with a U missed measured ones by 0.5 eV on average, and was about as often too wide as too narrow.", "r²SCAN+U can choose the wrong magnetic order, or give one to a crystal that really has none."], "caution": "The crystal's structure or ground state is in some doubt; see the notes after the results.", "structure": {"cell": {"a": 8.631, "b": 5.074, "c": 5.545, "beta": 123.34}, "sites": [["V", "8f", 0.0955, 0.2469, 0.0482], ["O", "4e", 0, 0.0696, 0.25], ["O", "8f", 0.1527, 0.4, 0.7579]], "relaxed_in": "r²SCAN+U (U = 1 eV on V)", "starting_structure": "a measured one from the Crystallography Open Database"}, "ground_state": {"method": "r²SCAN+U", "program": "dft", "energy_above_hull_meV_per_atom": 0, "magnetic_order": "antiferromagnetic"}, "notes_on_the_results": {"notes": ["The calculation didn't finish.", "The remaining notes are on the crystal's structure and ground state.", "Against the structure on which the magnetic orders were first compared, the lowest one's relaxation strains the crystal by up to 2.5% and shifts atoms by up to 0.07 Å."]}, "run_times": {"this_calculation": ["The learned potential PET-OMat, relaxations of a supercell with an antisite pair (80 atoms, 6 defect positions): 47 s on 16 vCPUs (Intel Xeon).", "r²SCAN+U relaxation in a fixed cell, 5 runs (80 atoms, 16 k-points, spin-polarised): from 24 min (39 steps) to 38 min (51 steps) on 16 vCPUs (AMD EPYC), summing to 2.7 h.", "r²SCAN+U single point, 6 runs (spin-polarised): from 14 s (20 atoms, 192 k-points) to 6.8 min (80 atoms, 16 k-points) on 16 vCPUs (AMD EPYC), summing to 19 min.", "r²SCAN+U single point (20 atoms, 64 k-points, spin-polarised): 19 s on 4 vCPUs (AMD EPYC).", "r²SCAN+U relaxation in a fixed cell, with its SCF unconverged (80 atoms, 16 k-points, spin-polarised, 5 steps): 49 min on 16 vCPUs (AMD EPYC).", "r²SCAN+U relaxation in a fixed cell, unfinished (80 atoms, 16 k-points, spin-polarised): 5.0 h on 32 vCPUs (AMD EPYC).", "Together these used 221 vCPU-hours."]}}